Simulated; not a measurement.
{"formula": "MgTi8O16", "space_group": "P1", "property": "band gap", "method": {"name": "HSE06, without phonons or spin–orbit coupling", "program": "dft", "known_error": "In our tests on seven magnetic oxides of Ti or V, HSE06's gap was 0.9 to 2.2 eV wider than the measured one."}, "notes": ["The least direct gap is taken within one spin.", "HSE06's band edges were sought on its k-mesh, at points where the ground state's bands lie at or near their edges, and where its own levels pointed to a narrower gap. So a place that symmetry doesn't fix is usually taken from those bands, and is only rough.", "HSE06 can hold up moments and open a false gap in a compound that is really a metal, as many with one d electron or a mixed valence are.", "Coordinates of k are in the reciprocal axes of the conventional cell.", "The remaining notes are on the crystal's structure and ground state.", "r²SCAN+U can choose the wrong magnetic order, or give one to a crystal that really has none.", "A U can give moments to a compound with one d electron that really has none, as it does the metal SrVO₃, and VO₂, whose ions really pair.", "With a U, an order of the d orbitals can distort a crystal far more than it really does."], "caution": "The crystal's structure or ground state is in some doubt; see the notes after the results.", "values": {"band_gap_eV": 1.18, "gap_type": "indirect", "valence_top_at": "zone-boundary point k = (0, 0.5, 0)", "conduction_bottom_at": "near k = (−0.3, 0.34, 0.03)", "least_direct_gap_eV": 1.27, "least_direct_gap_at": "near k = (−0.19, 0.41, 0.02)", "sizes_of_the_largest_moments_within_atomic_spheres_μB": {"Ti": 0.63}}, "structure": {"cell": {"a": 5.301, "b": 5.577, "c": 9.343, "alpha": 88.4, "beta": 87.05, "gamma": 89.23}, "sites": [["Mg", "1a", 0, 0, 0], ["Ti", "1a", 0.1116, 0.5708, 0.8525], ["Ti", "1a", 0.1305, 0.0995, 0.6207], ["Ti", "1a", 0.3727, 0.6053, 0.3772], ["Ti", "1a", 0.4161, 0.1143, 0.1404], ["Ti", "1a", 0.5861, 0.8914, 0.8542], ["Ti", "1a", 0.6309, 0.3956, 0.6218], ["Ti", "1a", 0.8732, 0.9076, 0.3763], ["Ti", "1a", 0.8865, 0.4327, 0.1435], ["O", "1a", 0.0388, 0.1024, 0.2146], ["O", "1a", 0.0505, 0.6103, 0.2676], ["O", "1a", 0.1642, 0.3379, 0.0019], ["O", "1a", 0.1714, 0.8462, 0.4812], ["O", "1a", 0.3182, 0.3591, 0.5041], ["O", "1a", 0.3301, 0.8578, 0.9998], ["O", "1a", 0.4471, 0.6166, 0.7724], ["O", "1a", 0.4521, 0.1107, 0.7311], ["O", "1a", 0.5484, 0.3977, 0.2266], ["O", "1a", 0.5539, 0.9003, 0.266], ["O", "1a", 0.6719, 0.6559, 0.4816], ["O", "1a", 0.6765, 0.1565, 0.002], ["O", "1a", 0.8195, 0.1445, 0.504], ["O", "1a", 0.8353, 0.666, 0.9997], ["O", "1a", 0.9559, 0.3877, 0.7297], ["O", "1a", 0.9572, 0.8925, 0.787]], "relaxed_in": "r²SCAN+U (U = 1.4 eV on Ti)", "starting_structure": "a calculated one from the Materials Project"}, "ground_state": {"method": "r²SCAN+U", "program": "dft", "energy_above_hull_meV_per_atom": 57, "band_gap_eV": 0.55, "magnetic_order": "ferromagnetic", "kind_of_order_is_decided_in_this_method": false}, "notes_on_the_results": {"notes": ["Both edges belong to the majority spin.", "The remaining notes are on the crystal's structure and ground state.", "The crystal's relaxation began in space group P-1 with 25 atoms in the primitive cell, and didn't keep that symmetry.", "The magnetic order is undecided, since the lowest states are too close to rank with confidence."]}, "run_times": {"this_property": ["HSE06 single point with band energies (25 atoms, 32 k-points, bands at 6 k-points, spin-polarised): 2.2 min on 16 vCPUs (AMD EPYC)."]}}